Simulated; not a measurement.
{"formula": "Ti6P2O", "space_group": "C2/m", "property": "plasma frequency and Fermi velocity", "method": {"name": "r²SCAN", "program": "The DFT code and BoltzTraP2 26.3.1", "known_error": "In our tests on 28 metals, its plasma frequencies missed the measured ones by 13% in the median and were mostly too high, most of all in the magnets Fe and FeSn, at 1.7 and 2.6 times the measured."}, "notes": ["BoltzTraP2 interpolated the bands from 1226 irreducible k-points. The sums over the Fermi surface are at 300 K, without spin–orbit coupling. The plasma frequency is Drude's, unscreened. All electrons are taken to have one mean free path λ, which isn't calculated. Correlations that make electrons heavier are left out."], "structure": {"cell": {"a": 9.836, "b": 3.282, "c": 7.684, "beta": 91.19}, "sites": [["Ti", "4i", 0.0554, 0, 0.7404], ["Ti", "4i", 0.3602, 0, 0.5562], ["Ti", "4i", 0.3626, 0, 0.9527], ["P", "4i", 0.2495, 0, 0.2512], ["O", "2a", 0, 0, 0]], "relaxed_in": "r²SCAN", "starting_structure": "a calculated one from the Materials Project"}, "values": {"plasma_frequency_eV": 2.75, "rms_fermi_velocity_1e5_m_per_s": 2.67, "resistivity_times_mean_free_path_1e-16_ohm_m2": 18.8, "lowest_plasma_frequency_eV": 1.95, "highest_plasma_frequency_eV": 3.3, "resistivity_times_mean_free_path_along_best_axis_1e-16_ohm_m2": 13.5, "resistivity_times_mean_free_path_along_worst_axis_1e-16_ohm_m2": 35.1}, "ground_state": {"method": "r²SCAN", "program": "dft", "energy_above_hull_meV_per_atom": 17, "magnetic_order": "none"}, "notes_on_the_results": {"notes": ["The plasma frequency is 3.30 eV at 3° from c, 2.82 along b and 1.95 at 3° from the normal to the bc plane, with a root mean square of 2.75. On their own k-mesh, these sums have 0.56 states per eV and atom at the Fermi level.", "The resistivity times λ is 13.5 × 10⁻¹⁶ Ω m² at 2° from c, 17.5 along b and 35.1 at 2° from the normal to the bc plane, with a harmonic mean of 18.8."]}, "run_times": {"this_property": ["r²SCAN single point with band energies, 5 runs (9 atoms, 400 k-points): from 9 s (bands at 157 k-points) to 22 s (bands at 1,226 k-points) on 16 vCPUs (AMD EPYC), summing to 69 s.", "BoltzTraP2, band interpolation and Boltzmann transport, 3 runs (9 atoms, 7 bands): from 3 s (157 irreducible k-points) to 8 s (1,226 irreducible k-points) on 4 vCPUs (AMD EPYC), summing to 15 s.", "Together these used 19 vCPU-minutes."]}}